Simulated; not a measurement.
{"kind": "the pinning of a ferroelectric domain wall by a point defect", "material": "AlN", "phase": "wurtzite (P6₃mc), whose non-polar parent has flat hexagonal layers. That phase is assumed, and needn't be the stable one, nor switch in practice", "condition": "on its own relaxed lattice", "wall": "180° wall on (11-20), the armchair inversion boundary", "defect": "a vacancy of N, with a charge of +3", "site": "at (0.667, 0.333, 0) of the non-polar parent's cell", "method": "Plane-wave PAW DFT at 0 K, with no applied field and no zero-point energy, in our DFT code, whose builds are named with the runs below. The main method is r²SCAN+rVV10, on whose forces the structures were relaxed. The periodic cell has 240 sites and two walls, and is 23 Å long. Its vectors are held at the clean cell's, midway through a step. The defect repeats every 9.9 Å along the wall, one to 107 Å², and every energy is for that area. A uniform background balances its charge, with no correction. Its images make a charged sheet, whose field can attract a wall that is more polarisable than a domain. One wall was put at 6 places, 1.6 Å apart. At each, the defect began on its own site, wherever the switching had carried that, and its diffusion wasn't searched. Deep in a domain the defect lies 7.0 Å or more from either wall. Each time DFT relaxed it, the learned potential PET-MAD then relaxed 11 shaken copies, and DFT tried the lowest other forms that it found, and those from the wall's other places, if any. A wall's stated distance leaves out any slide or lean of under a fifth of a step. At its lowest place, the host's moves and any empty site count from a clean cell whose wall lies only about there, which can shift them by 0.1 Å or more. A climbing elastic band joins each place to the next. It began on the clean wall's path, and on another too where PET-MAD found a lower one from other orders of the moving rows. The wall was held flat, so that all the rows of atoms in one plane reverse together, and PET-MAD proposed the band's steps. A wall that moves row by row meets lower barriers. The values in r²SCAN, PBEsol, LDA and HSE06 are single points on the main method's structures, stretched to each one's own lattice, which tend to agree better than separate relaxations would. Our DFT code's energies are on a shifted 2×2×1 k-mesh, at a cutoff of 540 eV (510 in HSE06). Its search for lower electronic states was on for each of those points, which were closed shells, without spin.", "numerical_checks": "For 55 cases in AlN, GaN and ZnO, a cell of 1.5 or 2 times the area, with longer columns, changed 54 bindings by 0.012 eV on average (7% of their mean size, and 0.15 eV at most, though some under 0.04 eV rose by half or more), and one by 0.22 eV, or 46% (GaN's N vacancy with a charge of +3, which took another form in the wider cell). But the barrier through the defect, less the clean wall's, fell in 46 of the 47 that have one, on average by about 100% of its mean size, and in nine enough to change its sign. For three defects in PbTiO₃, at 2.25 times the area, those two changes were 27% and 87%. For six at HfO₂'s Pbca wall, at twice the area, they were 7% and 104%, and for a charged vacancy the second changed sign. At another of HfO₂'s (010) walls three bindings fell by 8 to 38%, most for a charged vacancy that had held the wall partway through a step. So barriers, and such bindings, hold only for the cell that is named. Other walls of fluorites, and the niobates, hadn't been compared so. In 16 cases VASP's bindings on the same structures differed by 4% on average. Three times as many shaken copies changed none of 15 defects in AlN, HfO₂ and PbTiO₃ by over 1 meV, but shakes can miss a lower form altogether. Only fluorites can have had such starts, and the method says if they did. ", "series": ["The 180° wall on (11-20), the armchair inversion boundary, in AlN, on its own relaxed lattice, with a defect at (0.667, 0.333, 0) of the non-polar parent's cell, in a supercell of 240 sites, changing the defect"], "lab_check": "No measured barrier or binding energy was found, nor any directly measured wall energy, so those are unchecked. The main method met five of six marks on walls' structure and gap, which were set beforehand. At GaN's (10-10) wall one domain's Ga layers lie 7.5 pm along c from the other's N layers, against a measured 8 ± 1 (7% less), and the wall expands by 4.7 pm, against 0 ± 4, which is the miss (1.7% of the planes' spacing; Labat et al., doi:10.1021/acsnano.5b03857). That plane is lower than (11-20), as is seen. The gap there is unchanged within 0.4%, where luminescence suggests a fall of 0.55% (arXiv:1607.04036). That met its mark only barely, so small changes of a gap shouldn't be trusted. In GaN with 31% Sc, the steps between facing columns are 2% larger for the metals, and 15% smaller for N, than those imaged in a film that its authors modelled at that share (arXiv:2312.08645).", "frame": "The wall lies in the xy plane, with the domain A above it and B below, and a step moves it upwards, so that B grows. From the non-polar parent, A's cations are shifted against its anions towards +x, and B's towards −x, and at a 90° wall both towards +z as well. A row is a line of atoms along x.", "meanings": "The binding energy is how far the lowest of the wall's places lies below the defect deep in the domain that it prefers. It's about zero or negative for a defect that repels the wall. The highest climb is the largest rise from any place to a later one as the wall passes, where steps beyond those calculated are taken to have the clean barrier.", "binding_energy_eV": {"r²SCAN+rVV10": 0.312, "r²SCAN": 0.288, "PBEsol": 0.313, "LDA": 0.326, "HSE06": 0.288}, "energy_deep_in_B_less_that_deep_in_A_eV": {"r²SCAN+rVV10": 0.0, "r²SCAN": 0.0, "PBEsol": 0.0, "LDA": 0.0, "HSE06": 0.0}, "clean_wall's_barrier_eV": {"r²SCAN+rVV10": 2.042, "r²SCAN": 2.048, "PBEsol": 1.873, "LDA": 1.946, "HSE06": 2.017}, "barrier_of_the_step_through_the_defect_upwards_and_downwards_eV": {"r²SCAN+rVV10": [1.634, 1.634], "r²SCAN": [1.662, 1.662], "PBEsol": [1.474, 1.474], "LDA": [1.534, 1.534], "HSE06": [1.642, 1.643]}, "highest_climb_to_pass_the_defect_upwards_and_downwards_eV": {"r²SCAN+rVV10": [2.687, 2.455], "r²SCAN": [2.672, 2.465], "PBEsol": [2.487, 2.242], "LDA": [2.581, 2.324], "HSE06": [2.642, 2.437]}, "agreement": "The methods agree on the sign of the defect's binding energy to the wall, and span 12% of the largest value. The methods agree on the sign of the barrier of the step through the defect, as the mean of its two directions, less the clean wall's, and span 9% of the largest value. The methods agree on the sign of the highest climb to pass the defect, in the harder direction, less the clean wall's barrier, and span 5% of the largest value.", "as_the_wall_passes": {"states": ["defect deep in A", "wall 3.9 Å below the defect", "top of band 1", "wall 2.3 Å below the defect", "top of band 2", "wall 0.8 Å below the defect", "top of band 3", "wall 0.8 Å above the defect", "top of band 4", "wall 2.3 Å above the defect", "top of band 5", "wall 3.9 Å above the defect", "defect deep in B"], "energies_eV": {"r²SCAN+rVV10": [0.0, -0.08, 2.004, 0.223, 1.758, -0.312, 1.322, -0.312, 1.758, 0.222, 2.375, -0.08, 0.0], "r²SCAN": [0.0, -0.082, 2.006, 0.225, 1.793, -0.288, 1.374, -0.288, 1.793, 0.225, 2.383, -0.082, 0.0], "PBEsol": [0.0, -0.068, 1.847, 0.203, 1.585, -0.313, 1.161, -0.313, 1.585, 0.203, 2.174, -0.068, 0.0], "LDA": [0.0, -0.069, 1.917, 0.211, 1.647, -0.326, 1.208, -0.326, 1.646, 0.21, 2.255, -0.069, 0.0], "HSE06": [0.0, -0.083, 1.973, 0.233, 1.773, -0.288, 1.355, -0.288, 1.772, 0.233, 2.354, -0.083, 0.0]}}, "in_r²SCAN+rVV10": {"clean_wall_energy_mJ_per_m2": 299, "single_domain": {"lattice_Å": {"a": 3.104, "c": 4.973}, "change_of_polarisation_as_the_wall_passes_by_Berry_phases_µC_per_cm2": 269.7}, "deep_in_A": {"a vacancy of N": {"distances_of_the_nearest_counter_ions_from_the_empty_site_Å": [2.3, 2.33, 2.34, 2.53, 3.15]}, "furthest_move_of_a_host_atom": "Al, by 0.64 Å"}, "deep_in_B": {"a vacancy of N": {"distances_of_the_nearest_counter_ions_from_the_empty_site_Å": [2.3, 2.34, 2.34, 2.52, 3.15]}, "furthest_move_of_a_host_atom": "Al, by 0.63 Å"}, "at_the_lowest_of_the_wall's_places": {"a vacancy of N": {"distances_of_the_nearest_counter_ions_from_the_empty_site_Å": [2.21, 2.25, 2.31, 2.61, 3.13]}, "furthest_move_of_a_host_atom": "Al, by 0.70 Å"}}, "from_the_last_filled_level_to_the_first_empty_one_on_the_k-mesh_deep_in_A_deep_in_B_and_at_the_lowest_place_eV": {"about": "The charged sheet bends the bands across this cell, which can narrow these by 1 eV or more, and in a squat cell its images can widen them. So they're neither the crystal's gap nor a lone defect's level.", "r²SCAN+rVV10": [1.22, 1.22, 1.07], "HSE06": [1.94, 1.94, 1.77], "with_the_walls_and_no_defect": {"r²SCAN+rVV10": 5.43, "HSE06": 6.19}}, "structure_in_r²SCAN+rVV10": {"about": "The atoms within 3.9 Å of the defect at the lowest of the wall's places, in Å from it.", "atoms": ["Al -0.671 -2.107 -0.028", "Al 0.236 1.096 1.955", "Al -0.728 1.108 -1.886", "Al 2.610 0.043 0.066", "N 2.014 0.897 1.592", "N -2.488 -1.752 -0.002", "N 2.479 -1.777 0.023", "N -2.506 0.903 -1.520", "N 2.514 0.926 -1.537", "N 0.018 0.003 -3.092", "N 0.029 -2.684 -1.564", "N 0.016 2.712 -1.534", "Al -3.125 -0.004 -0.005", "N -0.471 2.704 1.633", "N -0.489 -2.700 1.655", "N -0.488 -0.004 3.174", "N -2.973 0.902 1.606", "Al 1.930 -2.668 -1.538", "Al 1.928 0.009 -3.096", "Al -0.588 -1.790 -3.131", "Al 1.919 2.711 -1.537", "Al 0.122 -1.794 3.197", "Al -0.576 3.633 -0.003"]}, "run_times": ["r²SCAN+rVV10 relaxation of the unit cell in our DFT code, with starts or steps proposed by the learned potential PET-MAD, and its Berry phases (4 atoms): 26 s on 8 vCPUs (AMD EPYC).", "r²SCAN+rVV10 relaxations and elastic bands of a clean wall in our DFT code, with starts or steps proposed by the learned potential PET-MAD (60 atoms): 322 s on 8 vCPUs (AMD EPYC).", "r²SCAN+rVV10 single points in our DFT code, with a search for lower electronic states (60 atoms): 61 s on 8 vCPUs (AMD EPYC).", "r²SCAN+rVV10 relaxations and elastic bands of the clean wall in the defect's cell, in our DFT code, with starts or steps proposed by the learned potential PET-MAD (240 atoms): 3,493 s on 16 vCPUs (AMD EPYC).", "r²SCAN+rVV10 relaxations of the defect with the wall at one place, in our DFT code, with starts or steps proposed by the learned potential PET-MAD, 8 runs (239 atoms): 386 to 596 s each on 16 vCPUs (AMD EPYC).", "r²SCAN+rVV10 relaxations in our DFT code, where the defect's forms at the wall's places differed, from each other's (239 atoms): 821 s on 16 vCPUs (AMD EPYC).", "r²SCAN+rVV10 elastic bands of one step of the wall, in our DFT code, with starts or steps proposed by the learned potential PET-MAD, 5 runs (239 atoms): 2,188 to 5,912 s each on 16 vCPUs (AMD EPYC, Intel Xeon).", "r²SCAN+rVV10 single points in our DFT code, with a search for lower electronic states, 2 runs (239 to 240 atoms): 378 to 1,004 s each on 16 vCPUs (AMD EPYC).", "r²SCAN relaxation of the unit cell in our DFT code, with starts or steps proposed by the learned potential PET-MAD, and its Berry phases (4 atoms): 22 s on 8 vCPUs (AMD EPYC).", "r²SCAN single points in our DFT code, with a search for lower electronic states, 2 runs (239 to 240 atoms): 589 to 807 s each on 16 vCPUs (AMD EPYC, Intel Xeon).", "PBEsol relaxation of the unit cell in our DFT code, with starts or steps proposed by the learned potential PET-MAD, and its Berry phases (4 atoms): 20 s on 8 vCPUs (AMD EPYC).", "PBEsol single points in our DFT code, with a search for lower electronic states, 2 runs (239 to 240 atoms): 165 to 439 s each on 16 vCPUs (AMD EPYC, Intel Xeon).", "LDA relaxation of the unit cell in our DFT code, with starts or steps proposed by the learned potential PET-MAD, and its Berry phases (4 atoms): 17 s on 8 vCPUs (AMD EPYC).", "LDA single points in our DFT code, with a search for lower electronic states, 2 runs (239 to 240 atoms): 189 to 502 s each on 16 vCPUs (AMD EPYC).", "HSE06 relaxation of the unit cell in our DFT code, with starts or steps proposed by the learned potential PET-MAD (4 atoms): 19 s on 8 vCPUs (AMD EPYC).", "HSE06 single points in our DFT code, with a search for lower electronic states, 2 runs (239 to 240 atoms): 85 to 143 s each on one H200."]}